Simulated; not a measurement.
{"formula": "GaTe", "space_group": "C2/m", "property": "sound speeds, the Debye temperature, and rough estimates of the thermal conductivity", "method": {"name": "Christoffel's equation for sound, starting from the crystal as relaxed in RPBE", "program": "dft", "in_general": "The elastic constants, from strained cells in the ground state's own method, give the speeds and the Debye temperature. Cahill's model gives the conductivity of a glass, and Slack's formula a rough one for the crystal, with no scattering calculated and the anharmonicity guessed from Poisson's ratio. In our test on 51 measured crystals, with r²SCAN's elastic constants, Slack's was typically off by a factor of 2.6, either way. The ground state's own program gives the stresses. Our own scripts fit the elastic constants to them, and apply the published formulas."}, "caution": "Some of these results are doubtful; see the notes after them.", "structure": {"cell": {"a": 21.957, "b": 4.193, "c": 12.387, "beta": 117.62}, "sites": [["Ga", "4i", 0.06, 0, 0.0868], ["Ga", "4i", 0.2738, 0, 0.6862], ["Ga", "4i", 0.3534, 0, 0.5948], ["Te", "4i", 0.0579, 0, 0.3075], ["Te", "4i", 0.3137, 0, 0.3521], ["Te", "4i", 0.3634, 0, 0.9277]], "relaxed_in": "RPBE", "starting_structure": "a measured one from the Crystallography Open Database"}, "values": {"longitudinal_sound_speed_of_a_polycrystal_in_km/s": null, "shear_sound_speed_of_a_polycrystal_in_km/s": null, "Debye_mean_of_the_sound_speeds_in_km/s": null, "highest_sound_speed_in_any_direction_in_km/s": null, "lowest_sound_speed_in_any_direction_in_km/s": null, "acoustic_impedance_of_a_polycrystal_in_MRayl": null, "Debye_temperature_from_the_elastic_constants_in_K": null, "least_lattice_thermal_conductivity_at_300_K_by_Cahill's_model_in_W/(m_K)": null, "lattice_thermal_conductivity_at_300_K_by_Slack's_formula_in_W/(m_K)": null}, "notes_on_the_results": {"notes": ["Sound, from the elastic constants by the DFT code's RPBE: there are no speeds to give.", "Elastic constants in GPa (atoms relaxed under strains of about 1%, x along a and y in the plane of a and b): C₁₁ = 2.2, C₁₂ = 1.7, C₁₃ = 6.1, C₂₂ = 45.9, C₂₃ = 6.3, C₃₃ = 25.6, C₄₄ = 10.8, C₅₅ = 5.9, C₆₆ = 2.5, C₁₅ = 2.5, C₂₅ = 2.8, C₃₅ = 11.7, C₄₆ = 5.3.", "No moduli are given, since a strain in the proportions ε₄ = −0.5, ε₆ = 1 costs too little to tell whether the crystal is mechanically stable."], "on_the_method": {"caveats": ["Its layers, chains or molecules are all but unbound in this functional, so its volume probably depends on where the relaxation stopped."]}}, "run_times": {"this_calculation": ["RPBE relaxation in a fixed cell for the elastic constants, 9 runs (12 atoms, 40 k-points): from 23 s (5 steps) to 1.7 min (4 steps) on 16 vCPUs (Intel Xeon), summing to 7.0 min."]}}